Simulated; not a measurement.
{"formula": "MnSbTe3", "space_group": "Pnma", "property": "relaxed structure and formation energy", "method": {"name": "r²SCAN+rVV10", "program": "dft", "known_error": "On layered crystals in our tests, it missed measured formation enthalpies by 0.08 eV per atom and volumes by 1.9% on average. Its competing phases and elements may have used any of our builds. Put on one zero, their energies agreed within 0.13 meV per atom in nine of ten, but about one magnetic run in fifty ended in another state."}, "notes": ["The values with spin–orbit coupling rest on a further run, with no atom moved and the spins started along c. All the others leave it out.", "The hull is built from a list of measured and predicted phases of these elements, in the same method. Most of those were relaxed by a learned potential and then loosely by DFT, which in a few left the potential's cell as it was.", "In our tests the cohesive energies of 22 transition metals missed by 0.4 eV per atom on average, and a compound carries its elements' errors in proportion.", "The states at the Fermi level are averaged over about 0.1 eV.", "A label such as Te1 counts that element's sites, in the structure's order.", "Our list of phases has no other structure of this formula, so none was compared.", "r²SCAN+rVV10 can give a metal moments that are too large, or that the real one lacks, and can choose the wrong order."], "values": {"formation_energy_eV_per_atom": -0.276, "energy_above_hull_meV_per_atom": 25, "cohesive_energy_eV_per_atom": 3.03, "band_gap_eV": 0.0, "states_at_fermi_level_per_eV_per_atom": 0.26, "unenhanced_sommerfeld_coefficient_mJ_per_K2_per_mol_of_atoms": 0.62, "density_g_per_cm3": 6.29, "volume_Å3_per_atom": 29.53, "magnetic_order": "ferromagnetic", "kind_of_order_is_decided_in_this_method": true, "net_moment_μB_per_formula_unit": 4.0, "formation_energy_with_spin_orbit_eV_per_atom": -0.27, "band_gap_with_spin_orbit_eV": 0.0, "states_at_fermi_level_with_spin_orbit_per_eV_per_atom": 0.26, "dimensions_of_bonding": 2, "is_polar": false, "nearest_neighbours_Å": {"Mn–Te": 2.71, "Sb–Te": 2.88}, "neighbours": {"Mn": "6 Te at 2.71 to 2.89 Å [MnTe₆ octahedron, angles 86 to 96°]", "Sb": "6 Te (3 at 2.88 to 2.92 and 3 at 3.31 to 3.41 Å)", "Te1": "3 Sb (1 at 2.88 and 2 at 3.31 Å) and 2 Mn at 2.89 Å", "Te2": "1 Mn at 2.76 Å and 2 Sb at 2.92 Å", "Te3": "3 Mn (1 at 2.71 and 2 at 2.78 Å) and 1 Sb at 3.41 Å"}, "shortest_distances_of_other_pairs_Å": {"Mn–Mn": 3.95}, "lowest_mixture_of_other_formulas": [{"formula": "Sb2Te3", "space_group": "R-3m", "share_of_atoms": 0.5, "formation_energy_eV_per_atom": -0.128, "structure_is_from": "the Materials Project"}, {"formula": "MnTe2", "space_group": "P-3m1", "share_of_atoms": 0.3, "formation_energy_eV_per_atom": -0.41, "structure_is_by_analogy": true}, {"formula": "MnTe", "space_group": "P4/nmm", "share_of_atoms": 0.2, "formation_energy_eV_per_atom": -0.568, "structure_is_from": "our own calculations"}], "energy_above_that_mixture_meV_per_atom": 25}, "structure": {"cell": {"a": 10.054, "b": 4.141, "c": 14.185}, "sites": [["Mn", "4c", 0.1572, 0.25, 0.0411], ["Sb", "4c", 0.0273, 0.25, 0.6478], ["Te", "4c", 0.1679, 0.25, 0.4706], ["Te", "4c", 0.2889, 0.25, 0.2115], ["Te", "4c", 0.4967, 0.25, 0.6126]], "relaxed_in": "r²SCAN+rVV10", "before_relaxation": {"source": "a guess, made by putting other elements into a known structure and scaling its cell", "space_group": "Pnma", "cell": {"a": 10.123, "b": 4.151, "c": 14.678}, "sites": [["Mn", "4c", 0.1557, 0.25, 0.0439], ["Sb", "4c", 0.031, 0.25, 0.6557], ["Te", "4c", 0.1735, 0.25, 0.4841], ["Te", "4c", 0.2873, 0.25, 0.2105], ["Te", "4c", 0.4983, 0.25, 0.6065]]}}, "notes_on_the_results": {"notes": ["DFT reaches this structure both by itself and after a learned potential has taken the relaxation's first steps. No distortion of lower symmetry was looked for, except any that an order of spins or orbitals brings, so the crystal may be unstable against one.", "Through its 6 Te, Mn shares edges with 4 Mn and 3 Sb, and corners with 5 Sb. Through its 6 Te, Sb shares edges with 3 Mn and 4 Sb, and corners with 5 Mn.", "The strongest bonds, judged by their lengths, form layers, and the shortest contact between those is Sb–Te at 3.41 Å.", "The formation energy is relative to antiferromagnetic δ-Mn (lower in r²SCAN+rVV10 than its usual form), rhombohedral Sb and trigonal Te.", "The MnTe₂ in the mixture lies 5 meV per atom below a measured form, which is in space group Pa-3 (COD 1011352).", "The MnTe in the mixture lies 12 meV per atom below its usual form, which is in space group P6_3/mmc (COD 1537607).", "It has no gap, as the valence and conduction bands overlap, by at least 0.69 eV.", "With spin–orbit coupling it has no gap, as the valence and conduction bands, of both spins together, overlap by at least 0.67 eV. Without it there is none, as they overlap by at least 0.69 eV. The two overlaps come from different k-points, so a change in them needn't all be the coupling's."]}, "run_times": {"relaxation_and_ground_state": ["The learned potential PET-OMat, first guess at the structure, which DFT may not use (20 atoms): 11 s on 4 vCPUs (AMD EPYC).", "r²SCAN+rVV10 single point, 2 runs (20 atoms, spin-polarised): 38 s (16 k-points) and 43 s (20 k-points) on 4 vCPUs (AMD EPYC).", "r²SCAN+rVV10 single point, 14 runs (spin-polarised, light settings): from 20 s (20 atoms, 84 k-points) to 3.4 min (80 atoms, 24 k-points) on 16 vCPUs, summing to 11 min.", "r²SCAN+rVV10 relaxation, 5 runs (spin-polarised): from 37 s (20 atoms, 32 k-points, 6 steps) to 2.7 min (40 atoms, 72 k-points, 5 steps) on 16 vCPUs (AMD EPYC), summing to 8.4 min.", "r²SCAN+rVV10 single point with band energies, 4 runs (20 atoms, 168 k-points, spin-polarised): from 49 s (bands at 30 k-points) to 92 s (bands at 108 k-points) on 16 vCPUs, summing to 4.5 min.", "r²SCAN+rVV10 single point with density of states (20 atoms, 32 k-points, 256-point k-mesh for the density of states, spin-polarised): 41 s on 16 vCPUs (AMD EPYC).", "r²SCAN+rVV10+SOC single point with density of states (20 atoms, 32 k-points, 256-point k-mesh for the density of states): 2.6 min on 16 vCPUs (AMD EPYC).", "r²SCAN+rVV10+SOC single point with band energies (20 atoms, 32 k-points, bands at 20 k-points): 77 s on 16 vCPUs (AMD EPYC).", "Together these used 7.8 vCPU-hours."]}}